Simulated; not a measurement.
{"formula": "Sr4LaY3Te8", "space_group": "R-3m", "property": "electric field gradients and quadrupole couplings", "method": {"name": "r²SCAN+rVV10", "program": "dft", "known_error": "In our tests on 74 crystals, 83 quadrupole couplings of various elements lay typically 10% from the measured ones, and within 25% four times in five, though small ones can be far off."}, "notes": ["The gradients are for atoms at rest. Vzz is the tensor's principal value of largest size. A coupling is the size of eQVzz/h, for the isotope's tabulated quadrupole moment Q (Stone, IAEA, INDC(NDS)-0833, 2021). A site's number counts its element's sites in the structure's order.", "Spin–orbit coupling is left out, which can move the gradients at and beside Te. In our tests it moved some heavy elements' by next to nothing, and Bi's in Bi₂Se₃ by over half."], "caution": "Some of these results are doubtful; see the notes after them.", "values": {"sites": {"Sr1": {"Vzz_1e21_V_per_m2": -0.58, "asymmetry": 0.0, "isotope": "87Sr", "quadrupole_coupling_size_MHz": 4.28, "highest_NQR_line_MHz": 0.713}, "Sr2": {"Vzz_1e21_V_per_m2": -0.48, "asymmetry": 0.57, "isotope": "87Sr", "quadrupole_coupling_size_MHz": 3.58, "highest_NQR_line_MHz": 0.58}, "La": {"Vzz_1e21_V_per_m2": 0.05, "asymmetry": 0.0, "Vzz_axis": "along c", "isotope": "139La", "quadrupole_coupling_size_MHz": 0.261, "highest_NQR_line_MHz": 0.056}, "Y": {"Vzz_1e21_V_per_m2": -0.48, "asymmetry": 0.69}, "Te1": {"Vzz_1e21_V_per_m2": -0.17, "asymmetry": 0.0}, "Te2": {"Vzz_1e21_V_per_m2": -5.77, "asymmetry": 0.05}}}, "structure": {"cell": {"a": 8.997, "c": 22.595}, "sites": [["Sr", "3a", 0, 0, 0], ["Sr", "9e", 0.5, 0, 0], ["La", "3b", 0, 0, 0.5], ["Y", "9d", 0.5, 0, 0.5], ["Te", "6c", 0, 0, 0.2439], ["Te", "18h", 0.1626, 0.8374, 0.0876]], "relaxed_in": "r²SCAN+rVV10", "starting_structure": "a calculated one from the Alexandria database"}, "ground_state": {"method": "r²SCAN+rVV10", "program": "dft", "energy_above_hull_meV_per_atom": 44, "magnetic_order": "none"}, "notes_on_the_results": {"notes": ["At La, a coarser mesh of k-points changes the gradient by 65%.", "At Sr1, Sr2, Y, Te1 and Te2, a coarser mesh of k-points may change the gradient by up to a quarter, or by 0.04 × 10²¹ V/m² where it is small."]}, "run_times": {"this_property": ["r²SCAN+rVV10 single point with electric field gradients, 2 runs (16 atoms): 12 s (6×6×6 k-mesh) and 16 s (7×7×7 k-mesh) on 16 vCPUs (AMD EPYC)."]}}